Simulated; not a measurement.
{"formula": "Ca2AlGe2", "space_group": "P4/mbm", "property": "orbital make-up of the electronic states", "method": {"name": "r²SCAN, with Löwdin's projections of the states", "program": "our DFT code", "known_error": "In our tests on 61 crystals, our DFT code and VASP agreed within 0.05 eV on a centre and 1 point on a share nine times in ten, but another choice of orbitals often changes a share by 10 to 60% of itself, and typically moves a centre by 0.1 eV, or by 0.3 for an early metal's d and 0.7 for a metal's p."}, "notes": ["Our DFT code projects the states on free atoms' orbitals, made orthogonal by Löwdin's method, and our own script averages over energy, so counts and shares are approximate.", "A shell's centre is the mean energy of the middle 80% of its filled states, over all its element's atoms, and its marks are the means around their 10% and 90% points. Its count includes its share of the bonds, so a formally empty shell has one too.", "Energies are from the Fermi level, and states are counted down to −17 eV. A shell may have gaps between its marks, so its centre is a mean and needn't be a level. Weight in a distant band can pull a mark far out, and the centre too.", "Densities of states are of both spins, and are converged to about 5%, except beside narrow peaks and in dips. Those at the Fermi level are averaged over about 0.1 eV, so beside a steep edge they take in its tail.", "The rest of the states lies in shells that aren't named, such as most elements' outer s, or in no orbital, as between the atoms. Most metals' empty p shells aren't projected on, so their neighbours' counts and shares take in part of that weight.", "The empty d shell of Ca is projected on for the shares, and not for the counts.", "The d shell of Ca is wide enough to take in part of the neighbours' states, so its weight at the Fermi level can be too high."], "structure": {"cell": {"a": 6.985, "c": 4.573}, "sites": [["Ca", "4g", 0.174, 0.674, 0], ["Al", "2b", 0, 0, 0.5], ["Ge", "4h", 0.3717, 0.8717, 0.5]], "relaxed_in": "r²SCAN", "starting_structure": "a calculated one from the Alexandria database"}, "values": {"filled_shells": {"Al 3p": {"electrons_per_atom": 2.5, "centre_eV": -2.83, "lower_mark_eV": -8.6, "upper_mark_eV": -0.5}, "Ge 4s": {"electrons_per_atom": 1.5, "centre_eV": -8.51, "lower_mark_eV": -10.4, "upper_mark_eV": -3.7}, "Ge 4p": {"electrons_per_atom": 3.4, "centre_eV": -2.53, "lower_mark_eV": -5.9, "upper_mark_eV": -0.8}}, "states_at_the_fermi_level_per_eV_per_atom": 0.41, "mean_states_per_eV_per_atom_in_ranges_from_the_fermi_level": {"−1.5 to 0 eV": 0.44, "−0.3 to 0 eV": 0.39, "0 to 0.3 eV": 0.38, "0 to 1.5 eV": 0.33}, "shares_at_the_fermi_level_percent": {"Ca 3d": 40, "Ge 4p": 33, "Al 3p": 14, "Ge 4s": 3, "the rest": 11}, "states_at_the_fermi_level_per_eV_per_atom_of_its_element": {"Ca 3d": 0.41, "Al 3p": 0.28, "Ge 4s": 0.029, "Ge 4p": 0.34}}, "ground_state": {"method": "r²SCAN", "program": "our DFT code", "energy_above_hull_meV_per_atom": 80, "magnetic_order": "none"}, "notes_on_the_results": {"notes": ["Within 1.5 eV of the Fermi level the density of states, per eV and atom and averaged over about 0.1 eV, is highest (0.66) at the lower end of that range. Within 1.5 eV of the Fermi level it is lowest (0.14) at +0.70 eV.", "The remaining notes are on the crystal's structure and ground state.", "Another structure of this formula, one from Alexandria in space group C2/m, lies 30 meV per atom below the crystal."]}, "run_times": {"this_property": ["Our DFT code, r²SCAN single point with density of states, 2 runs (10 atoms, 200 k-points, 1,400-point k-mesh for the density of states): 12 to 29 s each on 16 vCPUs.", "Of these, the runs added for the analysis of the shells (methods run: r²SCAN) used 7.7 vCPU-minutes.", "Of these, the runs added for the analysis of the Fermi level (methods run: r²SCAN) used 3.2 vCPU-minutes.", "A calculation may also rest on runs that weren't added for it."]}}